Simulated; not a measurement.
{"formula": "Hf4Fe5Al", "space_group": "P4/mmm", "property": "magnetocrystalline anisotropy and orbital moments", "method": {"name": "r²SCAN with spin–orbit coupling, in the projected form, by second variation, summed by tetrahedra", "program": "dft", "known_error": "On 20 ferromagnetic metals in our tests, given their measured structures and orders, it had the measured easy direction for 16 and the anisotropy constant within a factor of two for 10, but another order can reverse its sign. r²SCAN has no unique form for spins that can tilt. On 60 random magnets with small cells, in the DFT code but with smearing, older PAW data and coarser k-meshes, the spin–orbit part in its multicollinear form, which we trust less, differed from the projected form's by a median of 21%, and had the other sign for 6. In the projected form, second variation came within 10% of self-consistent runs for 56 of the 58 of those that had both."}, "notes": ["These values belong to the calculated collinear order, which may well not be the real one, and another order would have others.", "In the calculated order, spins are parallel out to 2.40 Å, and opposed in all of the Fe1–Fe2 pairs at 3.12 Å and in none of the Fe1–Fe1 pairs at 3.16 Å. An element's sites are numbered as they come in the structure. The real crystal's pattern can be another.", "With so heavy an element, second variation can be a third off a self-consistent result.", "The anisotropy is for 0 K, and includes the dipolar energy. We haven't tested the orbital moments against measurements.", "The remaining notes are on the crystal's structure and ground state.", "r²SCAN puts the magnetic metals Cr, Fe and Co too low in energy beside many of their compounds, so one that has been made can seem unstable, most of all where that element is among its competing phases.", "r²SCAN can give a metal moments that are too large, or that the real one lacks, and can choose the wrong order."], "values": {"anisotropy_constant_MJ_per_m3": 3.68, "anisotropy_energy_meV_per_magnetic_atom": 0.69, "easy_axis": "c", "direction_is_clear_of_the_k_point_error": true, "spin_magnetisation_T": 0.2, "orbital_moments_μB": {"spins along c": {"Hf1": -0.006, "Hf2": -0.016, "Fe1": 0.011, "Fe2": 0.013, "Fe3": 0.039, "Al": -0.004}, "spins along a": {"Hf1": -0.003, "Hf2": -0.005, "Fe1": 0.008, "Fe2": 0.009, "Fe3": 0.048, "Al": -0.004}}}, "structure": {"cell": {"a": 3.161, "c": 15.046}, "sites": [["Hf", "2g", 0, 0, 0.103], ["Hf", "2g", 0, 0, 0.309], ["Fe", "1c", 0.5, 0.5, 0], ["Fe", "2h", 0.5, 0.5, 0.2075], ["Fe", "2h", 0.5, 0.5, 0.4202], ["Al", "1b", 0, 0, 0.5]], "relaxed_in": "r²SCAN", "starting_structure": "a calculated one from the Alexandria database"}, "ground_state": {"method": "r²SCAN", "program": "dft", "energy_above_hull_meV_per_atom": 153, "magnetic_order": "ferrimagnetic"}, "notes_on_the_results": {"notes": ["Spin–orbit coupling is added to the collinear state by second variation. In r²SCAN the spin moments within atomic spheres are Hf2 −0.04, Fe1 1.15, Fe2 −1.14, Fe3 2.02, Al −0.08 μB.", "The easy axis is c. Spins at right angles to it, along a, cost 0.69 meV per magnetic atom more, so K = 3.68 MJ/m³, to within about 0.06 from the k-points and how they are summed.", "In meV per magnetic atom, the energy along a less that along c is made of +0.70 from spin–orbit coupling in second variation with smearing, +0.01 from removing the smearing and −0.01 from the dipolar fields between the atoms (without a sample's shape). Half the change in each element's spin–orbit energy is Hf +0.54, Fe +0.03, Al +0.00. That splits what two elements cause together equally between them, and would add up to the first part if second order were exact.", "Orbital moments are means over a site's atoms, projected on orthogonalised (Löwdin) atomic orbitals, in second variation, and positive where parallel to the atom's spin.", "The anisotropy field 2|K|/M would be 47.5 T and the hardness 11.03, but no field, magnetic hardness or energy product is given as a value where μ₀M is under 0.2 T.", "The dipolar part is summed over the spin density of the run without spin–orbit coupling. It leaves out each atom's field on itself, taking an atom to be all the points that lie nearest to it.", "In its projected form, r²SCAN sees the spin density only along the direction that is being tested, so a tilt of the spins away from that direction has no exchange field.", "The finest k-mesh has 2,304 points. The directions' energies are summed on it by tetrahedra, which have no smearing but converge more slowly with the k-mesh. The density, the spin and orbital moments and the elements' shares have a Gaussian smearing of 0.1 eV. The PAW data and the cutoff, of 561 eV, are the defaults of the DFT code."]}, "run_times": {"this_property": ["r²SCAN single point (10 atoms, 288 k-points, spin-polarised): 41 s on 4 vCPUs (Intel Xeon).", "NumPy and SciPy, dipolar sum over the spin density: 8 s on 4 vCPUs (Intel Xeon).", "r²SCAN single point with force-theorem magnetic anisotropy, continued from the converged state (10 atoms, 288 k-points, 2,304-point k-mesh for the non-self-consistent bands, spin-polarised): 4.7 min on 4 vCPUs (Intel Xeon).", "Together these used 22 vCPU-minutes."]}}